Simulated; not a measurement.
{"reaction": "[GaMe2(NH2)]2 → 2 GaMe2(NH2)", "what": "Splitting the dimer of amidodimethylgallium, in the gas", "ligands": {"Me": "methyl", "NH2": "amido"}, "about": "Each species is calculated as one uncharged molecule in vacuum, in its lowest form found, whatever its form in a real solid, liquid or vapour. Molecules are chosen to fill series, and some have never been made.", "series": ["Splitting the dimer of MMe2(NH2), in the gas", "Splitting the dimer of Ga(NH2)Z2, in the gas", "Splitting the dimer of GaMe2Z, in the gas"], "method": {"program": "The DFT code, in Gaussian basis sets, with all electrons and scalar relativity (X2C).", "structures": "Shapes, conformers and spins were searched with the learned potential OrbMol-v2. The lowest few of each spin were then relaxed in PBE0-D3(BJ), which also gave the harmonic vibrations. That used x2c-TZVPPall on C and H, and the energies' basis on other atoms.", "energies": "Single points on those structures, each with a search for lower electronic states, in x2c-TZVPPall (quadruple zeta from K on) with added diffuse functions, and with no counterpoise correction. Open shells are unrestricted, and so is a singlet where that lowers it. Each species has the spin that is lowest in ωB97M-V, which is the main method. ωB97M(2) is a double hybrid.", "CCSD(T)": "On restricted Hartree–Fock orbitals, in x2c-TZVPPall, plus MP2's change on going to x2c-QZVPPall with added diffuse functions. Hf to Hg instead have cc-pwCVTZ-PP and cc-pwCVQZ-PP, with core potentials. The valence is correlated, with any shells just under it, and the rest is frozen. It isn't extrapolated to a complete basis.", "thermal_terms": "An ideal gas at 1 bar, of rigid rotors with PBE0-D3(BJ)'s unscaled harmonic vibrations. The entropy of modes under about 100 cm⁻¹ is damped by Grimme's formula. Only one conformer counts, so entropies and free energies of floppy molecules are rough. All the methods share these terms, and the spin–orbit shift.", "charges_and_bond_orders": "Intrinsic charges and spin populations come from the DFT code's own form of intrinsic atomic orbitals, and bond orders are Wiberg–Mayer indices in similar orbitals.", "spin_orbit_coupling": "Only degenerate radicals' first-order lowering is counted, from their PBE0 orbitals, or for a free atom from the DFT code's built-in PBE atom."}, "check_against_measurements": "This reaction counts as unchecked, as the check had too few cases like it. On 20 measured enthalpies of splitting dimers (halides of Li, Na, K, Al, Ga, In, Sn and Fe, and Al2Me6), ωB97M-V is off by a mean of 5 kJ/mol (3.1%), and passes the marks that were set beforehand.", "check_of_the_search": "Of 139 random reactions that were searched again, with 2.5 times the effort and other random starts, 0 of 263 species and 2 of 32 saddles came out over 4 kJ/mol lower. The largest fall in a barrier was 41 kJ/mol (13%). The reaction enthalpies moved by a mean of 0.1 kJ/mol (0.04%). That leaves out 1 whose repeat hadn't ended.", "products_less_reactants": {"enthalpy_at_298_K_kJ_per_mol": {"ωB97M-V": 182.7, "PBE0-D3(BJ)": 186.0, "r²SCAN-D4": 187.7, "ωB97M(2)": 187.3, "CCSD(T)": 190.7}, "agreement": "The 5 values agree on its sign. They span 8 kJ/mol, or 4% of ωB97M-V's.", "its_parts_kJ_per_mol": {"ωB97M-V electronic energy": 191.8, "spin–orbit shift": 0.0, "PBE0-D3(BJ) zero-point energy": -13.6, "heating to 298 K": 4.4}, "PBE0-D3(BJ)_entropy_at_298_K_J_per_mol_K": 219, "ωB97M-V_Gibbs_energy_at_1_bar_kJ_per_mol": {"298 K": 117, "500 K": 73, "700 K": 30}, "D3(BJ)_dispersion's_part_of_PBE0's_value_kJ_per_mol": 20.0}, "ceilings_on_the_rate": {"method": "A rough ceiling, as no path was searched: the equilibrium constant, times the rate at which the two products would rejoin if every collision of hard spheres 5 Å across did so, and at most kT/h. A barrier to rejoining, a change of spin or the need to line up makes the real rate lower, perhaps by powers of ten. It's the forward rate alone, in the high-pressure limit, so a small molecule at a reactor's pressure can be far slower, and a surface far faster. The rates aren't checked against measurements, and an error of 10 kJ/mol changes one 8-fold at 300 °C. The methods share their entropies, whose error can be tenfold too, and isn't in the spread.", "200 °C": {"log10_of_the_rate_per_s": {"ωB97M-V": 0.7, "PBE0-D3(BJ)": 0.3, "r²SCAN-D4": 0.1, "ωB97M(2)": 0.2, "CCSD(T)": -0.2}, "spread_across_methods_in_powers_of_ten": 0.9, "in_ωB97M-V": {"set_by": "the products' parting", "ΔH_kJ_per_mol": 182, "log10_of_the_prefactor_of_exp(−ΔH/RT)_per_s": 20.7}}, "300 °C": {"log10_of_the_rate_per_s": {"ωB97M-V": 4.1, "PBE0-D3(BJ)": 3.8, "r²SCAN-D4": 3.7, "ωB97M(2)": 3.7, "CCSD(T)": 3.4}, "spread_across_methods_in_powers_of_ten": 0.7, "in_ωB97M-V": {"set_by": "the products' parting", "ΔH_kJ_per_mol": 181, "log10_of_the_prefactor_of_exp(−ΔH/RT)_per_s": 20.6}}, "400 °C": {"log10_of_the_rate_per_s": {"ωB97M-V": 6.5, "PBE0-D3(BJ)": 6.3, "r²SCAN-D4": 6.2, "ωB97M(2)": 6.2, "CCSD(T)": 5.9}, "spread_across_methods_in_powers_of_ten": 0.6, "in_ωB97M-V": {"set_by": "the products' parting", "ΔH_kJ_per_mol": 180, "log10_of_the_prefactor_of_exp(−ΔH/RT)_per_s": 20.5}}}, "species": [{"species": "[GaMe2(NH2)]2", "name": "amidodimethylgallium dimer", "formula": "C4H16Ga2N2", "spin": "singlet", "starts_relaxed": {"by the learned potential": 64, "by DFT, until clearly higher": 1}, "in_PBE0-D3(BJ)": {"bonds_to_the_centre": [{"ligand": "Me", "count": 4, "distances_Å": {"Ga–C": 1.965}, "bond_order": 0.86, "relaxed_force_constant_N_per_m": 229, "ligand's_intrinsic_charge_e": -0.33}, {"ligand": "NH2", "count": 2, "binds": "bridging", "distances_Å": {"Ga–N": [2.02, 2.02]}, "sum_of_those_bonds'_orders": 1.11, "ligand's_intrinsic_charge_e": -0.25}], "angles_degrees": {"C–Ga–C": [127], "C–Ga–N": [109], "N–Ga–N": [87]}, "distance_between_the_centres_Å": 2.942, "bond_order_between_the_centres": 0.05, "centre's_charge_e": {"intrinsic": 0.91, "Bader": 1.48}, "dipole_moment_D": 0.01, "highest_filled_level_eV": -7.21, "orbital_gap_eV": 6.71, "zero_point_energy_kJ_per_mol": 521.8, "entropy_at_298_K_J_per_mol_K": 502, "strongest_harmonic_infrared_bands_[cm⁻¹,km/mol]": [[450, 149], [727, 122], [750, 155], [819, 326], [3124, 137]], "atoms_Å": "Ga 0.000 0.000 0.000; C -0.152 -1.908 -0.446; H 0.038 -2.083 -1.508; H 0.563 -2.505 0.124; H -1.150 -2.289 -0.218; C -0.222 0.819 1.772; H -1.222 0.638 2.170; H -0.070 1.901 1.729; H 0.494 0.411 2.488; N 1.665 0.747 -0.867; H 2.236 1.308 -0.248; H 2.272 0.045 -1.270; Ga 0.624 1.817 -2.228; C 0.844 0.988 -3.996; H 0.706 -0.095 -3.944; H 0.120 1.382 -4.711; H 1.841 1.177 -4.401; C 0.777 3.728 -1.795; H 1.777 4.106 -2.021; H 0.584 3.910 -0.735; H 0.065 4.323 -2.370; N -1.041 1.075 -1.357; H -1.616 0.516 -1.975; H -1.643 1.779 -0.952"}}, {"species": "GaMe2(NH2)", "name": "amidodimethylgallium", "formula": "C2H8GaN", "spin": "singlet", "starts_relaxed": {"by the learned potential": 24, "by DFT, until clearly higher": 1}, "in_PBE0-D3(BJ)": {"bonds_to_the_centre": [{"ligand": "Me", "count": 2, "distances_Å": {"Ga–C": 1.954}, "bond_order": 0.88, "relaxed_force_constant_N_per_m": 236, "ligand's_intrinsic_charge_e": -0.31}, {"ligand": "NH2", "count": 1, "distances_Å": {"Ga–N": 1.816}, "bond_order": 1.05, "relaxed_force_constant_N_per_m": 359, "ligand's_intrinsic_charge_e": -0.34}], "angles_degrees": {"C–Ga–C": [127], "C–Ga–N": [116]}, "centre's_charge_e": {"intrinsic": 0.95, "Bader": 1.42}, "dipole_moment_D": 0.13, "highest_filled_level_eV": -7.02, "orbital_gap_eV": 6.63, "zero_point_energy_kJ_per_mol": 254.1, "entropy_at_298_K_J_per_mol_K": 360, "strongest_harmonic_infrared_bands_[cm⁻¹,km/mol]": [[271, 141], [599, 38], [688, 83], [766, 77], [776, 52]], "atoms_Å": "Ga 0.000 0.000 0.000; C -0.035 -1.938 0.251; H 0.243 -2.183 1.279; H -1.029 -2.348 0.070; H 0.675 -2.435 -0.411; C -1.507 1.236 0.142; H -1.174 2.244 0.392; H -2.037 1.286 -0.813; H -2.223 0.906 0.896; N 1.611 0.731 -0.411; H 2.460 0.205 -0.531; H 1.768 1.714 -0.547"}}], "notes_on_the_results": {"remarks": ["The dimer is bridged by 2 NH2."]}, "run_times": ["search over shapes, conformers and spins, with the learned potential OrbMol-v2, 2 runs (12 to 24 atoms): 40 to 400 s each on 4 vCPUs (AMD EPYC).", "PBE0-D3(BJ) relaxations and vibrations, in the DFT code (24 atoms): 335 s on 8 vCPUs (AMD EPYC).", "single points in four functionals, with PBE0's charges and bond orders, in the DFT code (24 atoms): 178 s on 8 vCPUs (AMD EPYC).", "PBE0-D3(BJ) relaxations and vibrations, in the DFT code (12 atoms): 56 s on 4 vCPUs (AMD EPYC).", "single points in four functionals, with PBE0's charges and bond orders, in the DFT code (12 atoms): 65 s on 4 vCPUs (AMD EPYC).", "CCSD(T) in a triple-zeta basis, and MP2 in a quadruple-zeta one, in the DFT code (24 atoms): 22 s on one H200.", "CCSD(T) in a triple-zeta basis, and MP2 in a quadruple-zeta one, in the DFT code (12 atoms): 15 s on 16 vCPUs (AMD EPYC)."]}